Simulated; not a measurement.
{"formula": "Ba8GeN2", "space_group": "C2/m", "property": "relaxed structure and formation energy", "method": {"name": "r²SCAN+rVV10", "program": "dft", "known_error": "On crystals of molecules or chains in our tests, it missed measured formation enthalpies by 0.07 eV per atom and volumes by 3% on average. Its competing phases and elements may have used any of our builds. Put on one zero, their energies agreed within 0.13 meV per atom in nine of ten, but about one magnetic run in fifty ended in another state."}, "notes": ["A learned potential took the relaxation's first steps, and DFT finished it. No distortion of lower symmetry was looked for, except any that an order of spins or orbitals brings, so the crystal may be unstable against one.", "The hull is built from a list of measured and predicted phases of these elements, in the same method. Most of those were relaxed by a learned potential and then loosely by DFT, which in a few left the potential's cell as it was.", "The states at the Fermi level are averaged over about 0.1 eV.", "A label such as Ba1 counts that element's sites, in the structure's order.", "The formation energy is relative to bcc Ba, diamond Ge and N₂ molecules.", "Our list of phases has no other structure of this formula, so none was compared.", "r²SCAN+rVV10 can give a metal moments that are too large, or that the real one lacks, and can choose the wrong order."], "caution": "Some of these results are doubtful; see the notes after them.", "values": {"formation_energy_eV_per_atom": -0.424, "energy_above_hull_meV_per_atom": 106, "cohesive_energy_eV_per_atom": 3.28, "band_gap_eV": 0.0, "states_at_fermi_level_per_eV_per_atom": 0.42, "unenhanced_sommerfeld_coefficient_mJ_per_K2_per_mol_of_atoms": 0.99, "density_g_per_cm3": 3.45, "volume_Å3_per_atom": 52.46, "magnetic_order": "ferromagnetic", "kind_of_order_is_decided_in_this_method": false, "net_moment_μB_per_formula_unit": 0.35, "dimensions_of_bonding": 1, "is_polar": false, "nearest_neighbours_Å": {"Ba–N": 2.42, "Ba–Ge": 3.27}, "neighbours": {"Ba1": "1 N at 2.52 Å and 1 Ge at 3.33 Å (N–Ba–Ge 123°)", "Ba2": "1 N at 2.42 Å", "Ba3": "1 N at 2.52 Å and 1 Ge at 3.27 Å (N–Ba–Ge 90°)", "Ge": "6 Ba (4 at 3.27 and 2 at 3.33 Å) [octahedron, angles 75 to 105°]", "N": "4 Ba (1 at 2.42 and 3 at 2.52 Å) [NBa₄ tetrahedron, angles 103 to 111°]"}, "shortest_distances_of_other_pairs_Å": {"Ba–Ba": 3.96}, "lowest_mixture_of_other_formulas": [{"formula": "Ba3N", "space_group": "P6_3/mcm", "share_of_atoms": 0.727, "formation_energy_eV_per_atom": -0.48, "structure_is_from": "the Materials Project"}, {"formula": "Ba2Ge", "space_group": "Pnma", "share_of_atoms": 0.273, "formation_energy_eV_per_atom": -0.662, "structure_is_from": "the Materials Project"}], "energy_above_that_mixture_meV_per_atom": 106}, "structure": {"cell": {"a": 16.901, "b": 9.545, "c": 7.178, "beta": 94.68}, "sites": [["Ba", "4i", 0.1692, 0, 0.2724], ["Ba", "4i", 0.311, 0, 0.7486], ["Ba", "8j", 0.0999, 0.2076, 0.7426], ["Ge", "2a", 0, 0, 0], ["N", "4i", 0.1736, 0, 0.6243]], "relaxed_in": "r²SCAN+rVV10", "before_relaxation": {"source": "a calculated one from the Alexandria database", "space_group": "C2/m", "cell": {"a": 16.71, "b": 9.796, "c": 7.372, "beta": 94.52}, "sites": [["Ba", "4i", 0.1684, 0, 0.2767], ["Ba", "4i", 0.3166, 0, 0.7458], ["Ba", "8j", 0.1018, 0.2046, 0.7479], ["Ge", "2a", 0, 0, 0], ["N", "4i", 0.1752, 0, 0.626]]}}, "notes_on_the_results": {"notes": ["The strongest bonds, judged by their lengths, form chains, and the shortest contact between those is Ba–Ba at 4.74 Å.", "The magnetic order is undecided, since no order with opposed spins was tried."]}, "run_times": {"relaxation_and_ground_state": ["The learned potential PET-MAD, first guess at the structure, which DFT may not use (11 atoms): 15 s on 4 vCPUs (AMD EPYC).", "r²SCAN+rVV10 single point (11 atoms, 24 k-points, spin-polarised): 41 s on 4 vCPUs (AMD EPYC).", "r²SCAN+rVV10 single point, 3 runs (11 atoms, 60 k-points, light settings): from 7 s to 19 s (spin-polarised) on 16 vCPUs (AMD EPYC), summing to 43 s.", "r²SCAN+rVV10 relaxation, 4 runs (11 atoms): from 39 s (80 k-points, 9 steps) to 83 s (80 k-points, spin-polarised, 9 steps) on 16 vCPUs (AMD EPYC), summing to 4.1 min.", "r²SCAN+rVV10 single point with band energies (11 atoms, 189 k-points, bands at 112 k-points, spin-polarised): 96 s on 16 vCPUs (AMD EPYC).", "Together these used 1.8 vCPU-hours."]}}